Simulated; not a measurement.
{"formula": "RuAsP", "space_group": "Pmn2_1", "property": "Seebeck coefficient against doping and temperature", "of": {"carriers": "holes"}, "method": {"name": "Boltzmann equation at a constant relaxation time, on HSE06's bands with spin–orbit coupling, as our own script fitted them to its levels and r²SCAN's", "program": "The DFT code and BoltzTraP2 26.3.1", "known_error": "In our tests on 16 doped crystals with gaps under 1 eV in r²SCAN, it missed 66 measured coefficients by 20 μV/K in the median, and nine in ten by under 70."}, "notes": ["BoltzTraP2 interpolated the bands from 562 k-points that symmetry leaves distinct, and misses further points near the edges by about 2 meV.", "Each mass is that of one parabolic band with as many holes and the same conductivity or Seebeck coefficient. Those are of the holes alone, and count the undoped crystal's own among them.", "The values without an axis are for grains of all orientations side by side.", "While one sign of carrier conducts, the coefficient depends on how the relaxation time changes with energy, and not on its length. The second set of values has scattering in proportion to the density of states, which in doped crystals missed measurements by more, nearly always falling short, and sometimes had the wrong sign.", "Doping only moves the Fermi level in the static crystal's bands, which is crude at 10²¹ per cm³. Phonon drag and polarons are left out, and whether the crystal can be so doped or so heated isn't calculated."], "caution": "Some of these results are doubtful; see the notes after them.", "structure": {"cell": {"a": 2.946, "b": 6.063, "c": 5.273}, "sites": [["Ru", "2a", 0, 0.236, 0], ["As", "2a", 0, 0.6229, 0.1542], ["P", "2a", 0, 0.8838, 0.8204]], "relaxed_in": "r²SCAN", "starting_structure": "a calculated one from the Open Quantum Materials Database"}, "values": {"net_doping_per_cm3": [1e+18, 1e+19, 1e+20, 1e+21], "seebeck_coefficient_microvolt_per_K": {"300 K": [548, 355, 188, 75], "600 K": [681, 484, 293, 132], "900 K": [548, 545, 353, 172]}, "seebeck_coefficient_with_scattering_by_density_of_states_microvolt_per_K": {"300 K": [420, 231, 94, 30], "600 K": [567, 371, 190, 68], "900 K": [247, 442, 258, 102]}, "seebeck_coefficient_by_axis_microvolt_per_K": {"a": {"300 K": [537, 344, 177, 66], "600 K": [667, 470, 280, 127], "900 K": [419, 536, 347, 174]}, "b": {"300 K": [552, 360, 195, 85], "600 K": [695, 498, 307, 143], "900 K": [676, 561, 366, 183]}, "c": {"300 K": [554, 360, 189, 67], "600 K": [673, 476, 284, 118], "900 K": [483, 529, 337, 154]}}, "conductivity_over_relaxation_time_1e18_per_ohm_m_s": {"300 K": [0.063, 0.62, 5.7, 47], "600 K": [0.052, 0.52, 5.0, 44], "900 K": [0.06, 0.45, 4.4, 40]}, "conductivity_over_relaxation_time_by_axis_1e18_per_ohm_m_s": {"a": {"300 K": [0.052, 0.51, 4.5, 32], "600 K": [0.038, 0.38, 3.7, 30], "900 K": [0.047, 0.32, 3.1, 27]}, "b": {"300 K": [0.075, 0.73, 6.8, 65], "600 K": [0.066, 0.66, 6.5, 63], "900 K": [0.076, 0.62, 6.1, 59]}, "c": {"300 K": [0.061, 0.61, 5.7, 45], "600 K": [0.05, 0.5, 4.9, 41], "900 K": [0.057, 0.42, 4.1, 35]}}, "undoped_seebeck_coefficient_microvolt_per_K": {"600 K": 126, "900 K": 70}, "undoped_seebeck_coefficient_with_scattering_by_density_of_states_microvolt_per_K": {"600 K": -307, "900 K": -281}, "undoped_seebeck_coefficient_by_axis_microvolt_per_K": {"a": {"600 K": -158, "900 K": -161}, "b": {"600 K": 608, "900 K": 444}, "c": {"600 K": -12, "900 K": -42}}, "undoped_conductivity_over_relaxation_time_1e18_per_ohm_m_s": {"600 K": 0.00087, "900 K": 0.039}, "undoped_conductivity_over_relaxation_time_by_axis_1e18_per_ohm_m_s": {"a": {"600 K": 0.00085, "900 K": 0.039}, "b": {"600 K": 0.00078, "900 K": 0.037}, "c": {"600 K": 0.00096, "900 K": 0.042}}, "undoped_carriers_of_each_sign_per_cm3": {"600 K": 9000000000000000.0, "900 K": 4.4e+17}, "fermi_level_below_the_valence_band_top_eV": {"300 K": [-0.09, -0.03, 0.05, 0.18], "600 K": [-0.26, -0.14, -0.01, 0.16], "900 K": [-0.44, -0.27, -0.09, 0.12]}, "conductivity_mass_in_electron_masses": {"300 K": [0.45, 0.46, 0.5, 0.6], "600 K": [0.55, 0.55, 0.56, 0.63], "900 K": [0.63, 0.63, 0.63, 0.7]}, "seebeck_mass_in_electron_masses": {"300 K": [1.5, 1.6, 1.9, 2.6], "600 K": [2.1, 2.1, 2.2, 2.6], "900 K": [2.4, 2.4, 2.4, 2.5]}, "highest_power_factor_over_relaxation_time_1e10_W_per_m_K2_s": {"300 K": 27, "600 K": 77, "900 K": 120}, "doping_at_that_power_factor_per_cm3": {"300 K": 1e+21, "600 K": 1e+21, "900 K": 1e+21}, "seebeck_coefficient_at_that_power_factor_microvolt_per_K": {"300 K": 76, "600 K": 132, "900 K": 172}, "with_a_coefficient_of_at_least_100_microvolt_per_K": {"highest_power_factor_over_relaxation_time_1e10_W_per_m_K2_s": {"300 K": 26}, "doping_at_that_power_factor_per_cm3": {"300 K": 5e+20}, "seebeck_coefficient_at_that_power_factor_microvolt_per_K": {"300 K": 101}}, "gap_of_these_bands_eV": 0.95}, "ground_state": {"method": "r²SCAN", "program": "dft", "energy_above_hull_meV_per_atom": 6, "magnetic_order": "none"}, "notes_on_the_results": {"notes": ["The bands are r²SCAN's, corrected by a fit to HSE06's own levels at 71 k-points. Near the edges the fit misses a point that is left out of it by about 9 meV, on average.", "The bands have a gap of 0.95 eV, against a gap of 0.46 eV in r²SCAN with spin–orbit coupling.", "Within 0.3 eV of their top, the valence bands have maxima at a point near k = (0.15, 0.5, 0.5) (2 valleys), at the zone-boundary point k = (0.5, 0.5, 0) (one valley), at a point near k = (0.2, 0.5, 0) (2 valleys, in one spin–orbit branch, 0.02 eV lower), at a point near k = (0.14, 0.5, 0.5) (2 valleys, 0.04 eV lower) and further off at other points. Here k is in the reciprocal axes of the conventional cell. Valleys with a barrier of under 15 meV between them count as one. Where the coupling parts the spins, a valley that is named for a point may lie beside it.", "The undoped crystal's own electrons and holes change the coefficient by 10 μV/K or more up to 10¹⁸ per cm³ at 900 K, and the second set's often at heavier doping and lower temperature too. Those values hang on the gap, and on giving electrons and holes the same relaxation time.", "The undoped values hang on the gap, and the coefficient above all on the assumption that electrons and holes have the same relaxation time. At 600 and 900 K the two sets disagree even in its sign, so the bands alone don't settle it. At 600 K they hold only for a perfect crystal, since a real one's defects can outnumber so few carriers. At 300 K the gap is too wide for the sums to give them.", "The highest power factor is sought among the dopings of 10¹⁷ to 10²¹ per cm³ that give the coefficient the carriers' own sign, and leave the Fermi level within 0.5 eV of the gap. At 600 and 900 K it is still rising at one of those limits. At 300 K its coefficient is under 100 μV/K in size, so the carriers' own conduction of heat would leave a poor thermoelectric.", "The remaining notes are on the crystal's structure and ground state.", "In r²SCAN, a gap as narrow as this crystal's is often half the real one, or less."]}, "run_times": {"this_property": ["r²SCAN+SOC single point with band energies, 7 runs (6 atoms, 200 k-points): from 5 s (bands at 44 k-points) to 19 s (bands at 120 k-points) on 16 vCPUs, summing to 89 s.", "r²SCAN+SOC single point with band energies (6 atoms, 200 k-points, bands at 22 k-points): 27 s on 4 vCPUs (Intel Xeon).", "Gaussian-process model of a hybrid's correction to the bands, 4 runs: 2 to 4 s each on 4 vCPUs (Intel Xeon), summing to 11 s.", "HSE06+SOC single point with band energies, 3 runs (6 atoms, 72 k-points, light settings): from 38 s to 1.9 min (both of those: bands at 15 k-points) on 16 vCPUs, summing to 4.1 min.", "BoltzTraP2, band interpolation and Boltzmann transport (6 atoms, 12 bands, 562 irreducible k-points): 38 s on 4 vCPUs (Intel Xeon).", "BoltzTraP2, band interpolation and search for valleys (6 atoms, 12 bands, 562 irreducible k-points): 35 s on 4 vCPUs (Intel Xeon).", "Together these used 97 vCPU-minutes."]}}